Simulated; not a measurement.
{"material": "P4/mmm TiAl(001) on Pmmn Ag₃Sn(100)", "family": "joints between two conductors", "design": {"substrate": "Ag3Sn", "film": "TiAl", "fit": 1}, "method": "One abrupt interface between two stoichiometric slabs in vacuum, at 0 K, with the film strained to the substrate. Indices are on the axes of each space group's standard setting. Each crystal was relaxed beforehand in r²SCAN+rVV10 in VASP. The learned potential PET-MAD ranked its faces and endings, and with D3 chose the arrangement, and but for magnetic metals and some other magnets set the film's thinning and inner displacements and each slab's far face, which DFT holds as they are. r²SCAN+rVV10 in our DFT code (PAW, 480 eV, dipole correction) relaxed up to 6 Å on each side of the interface, and the same atoms of each slab alone, for up to three pairs of endings. The values are those of the pair with the highest work of separation less the cost of its two cuts, which is the potential's less what the bare slabs gain in DFT.", "check_against_measurements": {"summary": "The works were compared with published values for 30 pairs. The 6 pairs of solid elements, whose values rest on estimated surface energies, were 0.27 J/m² off (root mean square), but the 24 of a metal on a carbide, nitride or boride, mostly measured as liquid drops and then raised by 28% (the median by which the solid metals' calculated surface energies exceed their liquids' measured surface tensions), were 1.3 J/m² too high on average, and their differences hardly beat predicting none (1.15 against 1.26 J/m²). The work functions of 41 faces, nearly all of elements, were 0.31 eV off, and 0.11 eV too low on average. Works between other compounds, and the distance, are unchecked. About a fifth of the library was added after this comparison: most of its magnets, ordered alloys and semimetals, every crystal of over 24 atoms, and those with Pr, Nd or a noble gas.", "properties": {"work of separation": {"bar": "missed, with an error in a change of 1.18 J/m², against a bar of 0.45 and 1.44 for predicting no change", "least_change_taken_as_resolved": "1.45 J/m²"}, "contact potential": {"bar": "missed, with an error in a change of 0.41 eV, against a bar of 0.30 and 0.82 for predicting no change", "least_change_taken_as_resolved": "0.45 eV"}}}, "warnings": ["Nothing tests how far the two crystals would react in time, or whether this interface could be grown. Other faces, endings or oxygen contents can give very different values."], "caution": "Some of these results are doubtful; see the notes after them.", "substrate": {"formula": "Ag3Sn", "space_group": "Pmmn", "lattice_lengths_A": [4.764, 6.022, 5.165], "face": "(100)", "cells_in_the_ending": 1, "outer_planes_before_relaxing": "Ag₃Sn, Ag₃Sn at 2.4 Å", "on_the_relaxed_bare_face": "each element's outermost atom lies at a depth of 0.0 Å for Sn and 0.2 Å for Ag", "bare_work_function_eV": 4.57}, "film": {"formula": "TiAl", "space_group": "P4/mmm", "lattice_lengths_A": [2.806, 2.806, 4.061], "face": "(001)", "cells_in_the_ending": 1, "outer_planes_before_relaxing": "Ti, Al at 2.0 Å", "on_the_relaxed_bare_face": "each element's outermost atom lies at a depth of 0.0 Å for Ti and 1.9 Å for Al", "note": "The lattice lengths are the unstrained crystal's, and the bare levels the strained film's.", "bare_work_function_eV": 4.56}, "fit": "15 cells of TiAl(001) on 4 of Ag₃Sn(100), with [4-10] along [01-2], in 124.4 Å² and 170 atoms; the film is strained by +4.1% and +1.1% in the plane and −2.8% along its normal", "values": {"work_of_separation_J_per_m2": 3.36, "shortest_distance_across_A": 2.69, "contact_potential_eV": -0.01}, "standard_errors": {}, "definitions": {"work_of_separation_J_per_m2": "The energy to part the interface into two relaxed slabs, with the film still strained.", "shortest_distance_across_A": "The shortest distance between an atom of the substrate and one of the film.", "contact_potential_eV": "The film's work function less the substrate's, on the bare faces that join."}, "search": ["the learned potential PET-MAD, with D3's dispersion, relaxed 32 placings of 2 pairs of endings, and has a work of separation of 3.38 J/m² for this one", "Ag₃Sn ends, before relaxing and in one cell of its face, in Ag₃Sn, Ag₃Sn at 2.4 Å", "TiAl ends, before relaxing and in one cell of its face, in Ti, Al at 2.0 Å"], "other_endings": ["in the same DFT with TiAl ending in Al, Ti at 2.0 Å, which ranks 1.28 J/m² behind: contact potential −0.42 eV and work of separation 2.11 J/m², with a bare work function of 4.15 eV for TiAl and Al–Ag nearest across (its joined cell's furthest atom, of Ag, moved 0.61 Å)"], "bonding": "shortest distance across 2.69 Å (Ti–Ag, the film's atom first); contacts within 1.17 times their covalent radii and 0.7 Å of both atoms' shortest: Ti–Ag 35.4 per nm² at 2.69–3.36 Å, Ti–Sn 12.9 per nm² at 2.82–3.26 Å", "structure": {"cell_A": [[10.33, 6.022, 0.0], [-10.33, 6.022, 0.0], [0.0, 0.0, 35.84]], "symbols": "Ag Ag Ag Sn Ag Ag Ag Sn Ag Ag Ag Sn Ag Ag Ag Sn Ag Ag Ag Sn Ag Ag Ag Sn Ag Ag Ag Sn Ag Ag Ag Sn Ag Ag Ag Sn Ag Ag Ag Sn Ag Ag Ag Sn Ag Ag Ag Sn Ag Ag Ag Sn Ag Ag Ag Sn Ag Ag Ag Sn Ag Ag Ag Sn Ag Ag Ag Sn Ag Ag Ag Sn Ag Ag Ag Sn Ag Ag Ag Sn Al Ti Al Ti Al Ti Al Ti Al Ti Al Ti Al Ti Al Ti Al Ti Al Ti Al Ti Al Ti Al Ti Al Ti Al Ti Al Ti Al Ti Al Ti Al Ti Al Ti Al Ti Al Ti Al Ti Al Ti Al Ti Al Ti Al Ti Al Ti Al Ti Al Ti Al Ti Al Ti Al Ti Al Ti Al Ti Al Ti Al Ti Al Ti Al Ti Al Ti Al Ti Al Ti Al Ti Al Ti Al Ti", "substrate_atoms": 80, "positions_from_the_learned_potential_A": [[-4.26, 9.03, 7.31], [-1.72, 10.56, 7.32], [-1.72, 7.51, 7.32], [-4.27, 6.02, 7.07], [-0.85, 6.02, 9.67], [6.87, 4.56, 9.67], [-3.45, 7.48, 9.67], [-0.89, 9.03, 9.68], [-4.27, 9.03, 12.07], [-1.74, 10.54, 12.07], [-1.74, 7.53, 12.07], [-4.3, 6.02, 12.07], [-1.05, 6.02, 14.55], [6.83, 4.58, 14.4], [-3.51, 7.61, 14.59], [-0.91, 9.06, 14.43], [-4.05, 9.66, 17.0], [-1.71, 10.75, 16.59], [-1.64, 7.94, 16.99], [-3.72, 6.01, 16.99], [0.9, 3.01, 7.31], [3.45, 4.54, 7.32], [-6.88, 7.51, 7.32], [-9.43, 6.02, 7.07], [-6.02, 6.02, 9.67], [1.71, 4.56, 9.67], [1.71, 1.46, 9.67], [4.27, 3.01, 9.68], [0.89, 3.01, 12.07], [3.42, 4.52, 12.07], [-6.91, 7.53, 12.07], [-9.46, 6.02, 12.07], [-6.0, 6.02, 14.53], [1.58, 4.54, 14.49], [1.82, 1.52, 14.49], [4.26, 3.13, 14.49], [0.65, 2.3, 16.96], [2.71, 4.06, 17.02], [-5.96, 7.78, 16.95], [-8.08, 6.01, 16.95], [0.9, 9.03, 7.31], [-6.88, 4.54, 7.32], [3.45, 7.51, 7.32], [0.9, 6.02, 7.07], [4.31, 6.02, 9.67], [1.71, 10.58, 9.67], [1.71, 7.48, 9.67], [4.27, 9.03, 9.68], [0.89, 9.03, 12.07], [-6.91, 4.52, 12.07], [3.42, 7.53, 12.07], [0.87, 6.02, 12.07], [4.14, 6.02, 14.41], [1.81, 10.52, 14.48], [1.58, 7.51, 14.5], [4.27, 8.9, 14.49], [0.68, 9.7, 16.96], [-5.98, 4.23, 16.96], [2.73, 7.94, 17.03], [0.54, 6.0, 16.95], [-4.26, 3.01, 7.31], [-1.72, 4.54, 7.32], [-1.72, 1.49, 7.32], [6.06, 6.02, 7.07], [9.48, 6.02, 9.67], [-3.46, 4.56, 9.67], [6.88, 7.48, 9.67], [-0.89, 3.01, 9.68], [-4.27, 3.01, 12.07], [-1.74, 4.52, 12.07], [-1.74, 1.51, 12.07], [6.03, 6.02, 12.07], [9.58, 6.02, 14.33], [-3.51, 4.42, 14.59], [6.87, 7.45, 14.38], [-0.9, 2.96, 14.44], [6.25, 8.37, 16.96], [-1.65, 4.06, 17.0], [-1.75, 1.24, 16.62], [4.73, 5.99, 17.08], [-5.77, 8.01, 28.77], [4.56, 3.99, 26.93], [-5.77, 8.01, 24.96], [4.57, 3.99, 23.01], [-5.79, 8.0, 21.07], [4.58, 3.96, 19.19], [-3.7, 6.0, 28.77], [-3.7, 8.01, 26.93], [-3.7, 6.0, 24.96], [-3.7, 8.01, 23.02], [-3.7, 6.0, 21.09], [-3.72, 7.94, 19.18], [-1.63, 3.99, 28.77], [-1.64, 6.0, 26.93], [-1.64, 4.0, 24.96], [-1.63, 6.0, 23.03], [-1.63, 4.03, 21.08], [-1.62, 6.0, 19.14], [0.43, 1.99, 28.77], [0.43, 3.99, 26.93], [0.43, 1.99, 24.96], [0.44, 3.99, 23.02], [0.43, 1.99, 21.04], [0.46, 4.05, 19.15], [-7.83, 6.0, 28.77], [2.5, 1.99, 26.93], [-7.83, 6.0, 24.96], [2.49, 1.98, 23.01], [-7.89, 6.0, 21.05], [2.46, 1.98, 19.16], [-5.77, 3.99, 28.77], [-5.77, 6.0, 26.93], [-5.77, 4.0, 24.96], [-5.78, 6.0, 23.02], [-5.79, 4.01, 21.07], [-5.82, 6.01, 19.18], [6.63, 8.01, 28.77], [-3.7, 3.99, 26.93], [6.63, 8.01, 24.96], [-3.7, 3.99, 23.02], [6.64, 8.01, 21.04], [-3.72, 4.06, 19.17], [8.7, 6.0, 28.77], [-1.64, 1.99, 26.93], [8.69, 6.0, 24.96], [-1.64, 1.99, 23.0], [8.69, 6.0, 21.02], [-1.63, 2.11, 19.19], [0.43, 10.02, 28.77], [-9.9, 6.0, 26.93], [0.43, 10.02, 24.96], [-9.91, 6.0, 23.02], [0.42, 10.02, 21.04], [-10.03, 6.01, 19.03], [2.5, 8.01, 28.77], [2.5, 10.01, 26.93], [2.5, 8.01, 24.96], [2.49, 10.02, 23.01], [2.51, 8.01, 21.06], [2.46, 10.03, 19.16], [4.56, 6.0, 28.77], [4.56, 8.01, 26.93], [4.56, 6.0, 24.96], [4.57, 8.01, 23.01], [4.62, 6.0, 21.05], [4.58, 8.04, 19.19], [6.63, 3.99, 28.77], [6.63, 6.0, 26.93], [6.63, 4.0, 24.96], [6.64, 6.0, 23.02], [6.64, 4.0, 21.04], [6.76, 6.01, 19.01], [-1.63, 8.01, 28.77], [-1.64, 10.01, 26.93], [-1.64, 8.01, 24.96], [-1.63, 10.01, 23.0], [-1.63, 7.98, 21.07], [-1.64, 9.9, 19.18], [0.43, 6.0, 28.77], [0.43, 8.01, 26.93], [0.43, 6.0, 24.96], [0.44, 8.01, 23.02], [0.45, 6.01, 21.08], [0.46, 7.96, 19.15], [2.5, 3.99, 28.77], [2.5, 6.0, 26.93], [2.5, 4.0, 24.96], [2.51, 6.0, 23.02], [2.51, 3.99, 21.06], [2.54, 6.0, 19.16]], "relaxed_positions_A": [[-4.26, 9.03, 7.31], [-1.72, 10.56, 7.32], [-1.72, 7.51, 7.32], [-4.27, 6.02, 7.07], [-0.85, 6.02, 9.67], [6.87, 4.56, 9.67], [-3.45, 7.48, 9.67], [-0.89, 9.03, 9.68], [-4.27, 9.03, 12.07], [-1.74, 10.54, 12.07], [-1.74, 7.53, 12.07], [-4.3, 6.02, 12.07], [-1.04, 6.02, 14.57], [6.87, 4.58, 14.39], [-3.49, 7.6, 14.59], [-0.89, 9.07, 14.43], [-4.05, 9.6, 16.98], [-1.71, 10.75, 16.66], [-1.62, 7.94, 17.02], [-3.7, 6.01, 16.98], [0.9, 3.01, 7.31], [3.45, 4.54, 7.32], [-6.88, 7.51, 7.32], [-9.43, 6.02, 7.07], [-6.02, 6.02, 9.67], [1.71, 4.56, 9.67], [1.71, 1.46, 9.67], [4.27, 3.01, 9.68], [0.89, 3.01, 12.07], [3.42, 4.52, 12.07], [-6.91, 7.53, 12.07], [-9.46, 6.02, 12.07], [-6.01, 6.02, 14.53], [1.6, 4.54, 14.48], [1.79, 1.51, 14.46], [4.27, 3.1, 14.45], [0.66, 2.33, 16.99], [2.76, 4.07, 17.04], [-5.98, 7.75, 16.98], [-8.13, 6.01, 16.92], [0.9, 9.03, 7.31], [-6.88, 4.54, 7.32], [3.45, 7.51, 7.32], [0.9, 6.02, 7.07], [4.31, 6.02, 9.67], [1.71, 10.58, 9.67], [1.71, 7.48, 9.67], [4.27, 9.03, 9.68], [0.89, 9.03, 12.07], [-6.91, 4.52, 12.07], [3.42, 7.53, 12.07], [0.87, 6.02, 12.07], [4.15, 6.02, 14.41], [1.78, 10.54, 14.46], [1.6, 7.5, 14.48], [4.27, 8.94, 14.44], [0.69, 9.67, 16.98], [-5.99, 4.28, 16.98], [2.78, 7.93, 17.03], [0.58, 6.01, 16.93], [-4.26, 3.01, 7.31], [-1.72, 4.54, 7.32], [-1.72, 1.49, 7.32], [6.06, 6.02, 7.07], [9.48, 6.02, 9.67], [-3.46, 4.56, 9.67], [6.88, 7.48, 9.67], [-0.89, 3.01, 9.68], [-4.27, 3.01, 12.07], [-1.74, 4.52, 12.07], [-1.74, 1.51, 12.07], [6.03, 6.02, 12.07], [9.51, 6.02, 14.34], [-3.49, 4.43, 14.59], [6.87, 7.46, 14.38], [-0.88, 2.96, 14.43], [6.25, 8.44, 16.96], [-1.63, 4.07, 17.02], [-1.75, 1.26, 16.67], [4.82, 6.0, 17.04], [-5.74, 8.01, 28.83], [4.59, 4.0, 26.99], [-5.74, 8.01, 25.02], [4.6, 4.0, 23.02], [-5.77, 8.01, 21.08], [4.62, 3.98, 19.21], [-3.68, 6.0, 28.83], [-3.68, 8.01, 26.99], [-3.68, 6.0, 25.02], [-3.68, 8.01, 23.04], [-3.68, 6.0, 21.1], [-3.7, 7.94, 19.2], [-1.61, 4.0, 28.83], [-1.61, 6.0, 26.99], [-1.61, 4.0, 25.02], [-1.61, 6.0, 23.05], [-1.61, 4.03, 21.09], [-1.58, 6.01, 19.17], [0.46, 1.99, 28.83], [0.45, 4.0, 26.99], [0.45, 1.99, 25.02], [0.46, 4.0, 23.04], [0.45, 1.99, 21.05], [0.49, 4.06, 19.18], [-7.81, 6.0, 28.83], [2.52, 1.99, 26.99], [-7.81, 6.0, 25.02], [2.51, 1.98, 23.03], [-7.87, 6.0, 21.06], [2.48, 1.98, 19.18], [-5.74, 4.0, 28.83], [-5.74, 6.0, 26.99], [-5.74, 4.0, 25.02], [-5.76, 6.0, 23.04], [-5.77, 4.0, 21.08], [-5.8, 6.01, 19.2], [6.65, 8.01, 28.83], [-3.68, 4.0, 26.99], [6.65, 8.01, 25.02], [-3.68, 4.0, 23.04], [6.66, 8.01, 21.06], [-3.7, 4.07, 19.2], [8.72, 6.0, 28.83], [-1.61, 1.99, 26.99], [8.72, 6.0, 25.02], [-1.61, 1.99, 23.02], [8.71, 6.0, 21.03], [-1.61, 2.11, 19.21], [0.46, 10.02, 28.83], [-9.88, 6.0, 26.99], [0.45, 10.02, 25.02], [-9.89, 6.0, 23.04], [0.45, 10.02, 21.05], [-10.0, 6.0, 19.08], [2.52, 8.01, 28.83], [2.52, 10.02, 26.99], [2.52, 8.01, 25.02], [2.51, 10.02, 23.03], [2.54, 8.02, 21.07], [2.49, 10.03, 19.18], [4.59, 6.0, 28.83], [4.59, 8.01, 26.99], [4.59, 6.0, 25.02], [4.6, 8.01, 23.02], [4.64, 6.0, 21.06], [4.62, 8.03, 19.21], [6.65, 4.0, 28.83], [6.65, 6.0, 26.99], [6.65, 4.0, 25.02], [6.67, 6.0, 23.04], [6.66, 4.0, 21.06], [6.78, 6.0, 19.07], [-1.61, 8.01, 28.83], [-1.61, 10.02, 26.99], [-1.61, 8.01, 25.02], [-1.61, 10.02, 23.02], [-1.6, 7.98, 21.09], [-1.61, 9.9, 19.21], [0.46, 6.0, 28.83], [0.45, 8.01, 26.99], [0.45, 6.0, 25.02], [0.46, 8.01, 23.04], [0.48, 6.0, 21.09], [0.49, 7.96, 19.18], [2.52, 4.0, 28.83], [2.52, 6.0, 26.99], [2.52, 4.0, 25.02], [2.53, 6.0, 23.04], [2.54, 3.99, 21.07], [2.58, 6.0, 19.19]], "largest_force_eV_per_A": 0.012}, "notes_on_the_results": {"warnings": ["The joined cell has rearranged, moving an atom of Sn in Ag₃Sn by 1.3 Å, and another search could end elsewhere."]}, "run_times": ["structure search with the learned potential PET-MAD and D3 (170 atoms): 180 s on 16 vCPUs (Intel Xeon).", "r²SCAN+rVV10 relaxation of a slab in our DFT code, 5 runs (80 to 170 atoms): 51 to 551 s each on 16 vCPUs (AMD EPYC, Intel Xeon).", "r²SCAN+rVV10 single point of a slab in our DFT code, 2 runs (170 atoms): 482 to 1,205 s each on 60 vCPUs (Intel Xeon).", "r²SCAN+rVV10 single point of a slab in our DFT code, 3 runs (80 to 90 atoms): 38 to 177 s each on 16 vCPUs (AMD EPYC)."]}